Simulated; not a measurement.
{"material": "amorphous Tb₀.₉B₀.₁O₁.₅ on 4H-SiC", "family": "amorphous insulators on GaN and silicon carbide", "design": {"channel": "4H-SiC", "host": "Tb", "guest": "B", "share": 0.1, "nitrogen": 0}, "what": "one periodic stack of amorphous Tb₀.₉B₀.₁O₁.₅ and 4H-SiC(0001), with two interfaces", "formula": "Tb34B4C120H24O69Si120", "method": "Quenched from the melt with the learned potential PET-MAD, and partly relaxed in r²SCAN (our DFT code) with the channel's inner planes held. The barriers use this stack's line-up, HSE06 edges for the channel, and dielectric-dependent PBE0 edges for the vibrating glass. The channel is two mirrored halves, whose backs are capped with hydrogen and face each other across a gap.", "check_against_measurements": {"summary": "Barriers for holes were compared with 18 photoemission values from three groups, mostly of simple oxides on GaN. A change of insulator within one group's values was 0.63 eV off, against 1.03 eV for predicting no change, but among the metal oxides alone it was hardly better than predicting no change. Barriers for electrons failed the same check (1.6 eV off, no better than no change), and oxynitrides, the interface's own dipole and the other properties are unchecked.", "properties": {"barrier for holes": {"bar": "missed, with an error in a change of 0.63 eV, where 0.5 was allowed and predicting no change gives 1.03", "least_change_taken_as_resolved": "0.65 eV"}}, "failed": {"barrier for electrons": "an error in a change of 1.63 eV, against a bar of 0.50 and 1.60 for predicting no change"}}, "known_limit": "Against 12 measured cases on GaN and SiC, ten of this method's conduction edges were within about 0.8 eV, as often high as low. MgO's was about 3 eV too low, and that of an oxide of Al and Ti 1.5 eV too high. So a change in the barrier for electrons between insulators was no better than predicting none. Where our DFT code holds a lanthanide's 4f shell in the core, it uses pslibrary's PAW files with an added f projector. That projector was set by agreement with VASP, so a repeat in VASP isn't wholly independent.", "caveats": ["The learned potential treated Tb as Y. DFT has Tb with its 4f shell in the core, so the edges leave out any 4f levels.", "By our own rule, a cell is partly crystallised if its cations' strongest Bragg peak is over half a perfect crystal's. Glassy ones have 0.15 to 0.4 of it, and some lie between.", "The hybrid's gaps of these glasses can miss those of real films by about 2 eV either way. Silica's is 9.9 eV against a measured 8.9 (Afanas'ev and Stesmans, 2000), and MgO's barriers on GaN are 2.3 eV for holes and 0.1 for electrons, against a measured 1.2 and 2.8 (Supardan and colleagues, 2019)."], "quench_ps": 13.8, "partly_crystallised": false, "strongest_bragg_peak_of_the_cations": 0.329, "barriers_ev": {"electrons": -0.156, "holes": 2.762}, "r2scan_gap_at_one_k_point_ev": 2.048, "largest_force_left_ev_angstrom": 0.29, "structure_from_learned_potential": {"lattice_angstrom": [[9.228, 5.328, 0.0], [-9.228, 5.328, 0.0], [0.0, 0.0, 45.556]], "sites_fractional": [["Si", 0.0034, 0.5018, 0.6016], ["Si", 0.1709, 0.8391, 0.6026], ["Si", 0.0036, 0.0063, 0.6043], ["Si", 0.1645, 0.331, 0.602], ["Si", 0.3325, 0.6693, 0.6017], ["Si", 0.343, 0.1718, 0.6014], ["Si", 0.4941, 0.5004, 0.6014], ["Si", 0.6702, 0.8396, 0.6019], ["Si", 0.5021, 0.0021, 0.6008], ["Si", 0.6716, 0.3454, 0.6013], ["Si", 0.8367, 0.6717, 0.6017], ["Si", 0.8313, 0.1738, 0.6016], ["C", 0.1682, 0.6713, 0.5878], ["C", 0.3359, 0.0021, 0.5876], ["C", 0.1706, 0.1674, 0.5887], ["C", 0.3297, 0.501, 0.5877], ["C", 0.5022, 0.835, 0.5879], ["C", 0.5029, 0.34, 0.5872], ["C", 0.6664, 0.669, 0.5889], ["C", 0.8367, 0.006, 0.5888], ["C", 0.6658, 0.1725, 0.5876], ["C", 0.8388, 0.5071, 0.5874], ["C", 0.0028, 0.8394, 0.589], ["C", 0.0004, 0.3345, 0.5877], ["Si", 0.1668, 0.6675, 0.5465], ["Si", 0.3334, 0.0, 0.5463], ["Si", 0.167, 0.1663, 0.5469], ["Si", 0.3323, 0.4999, 0.5464], ["Si", 0.5003, 0.8334, 0.5464], ["Si", 0.5003, 0.3344, 0.5461], ["Si", 0.6665, 0.6669, 0.5467], ["Si", 0.8343, 0.0011, 0.5469], ["Si", 0.6664, 0.1678, 0.5463], ["Si", 0.8344, 0.5013, 0.5463], ["Si", 0.0007, 0.8347, 0.547], ["Si", 0.0, 0.3334, 0.5464], ["C", 0.1667, 0.5, 0.5326], ["C", 0.3333, 0.8333, 0.5326], ["C", 0.1667, 1.0, 0.5326], ["C", 0.3333, 0.3333, 0.5326], ["C", 0.5, 0.6667, 0.5326], ["C", 0.5, 0.1667, 0.5326], ["C", 0.6667, 0.5, 0.5326], ["C", 0.8333, 0.8333, 0.5326], ["C", 0.6667, 1.0, 0.5326], ["C", 0.8333, 0.3333, 0.5326], ["C", 0.0, 0.6667, 0.5326], ["C", 0.0, 0.1667, 0.5326], ["Si", 0.1667, 0.5, 0.491], ["Si", 0.3333, 0.8333, 0.491], ["Si", 0.1667, 1.0, 0.491], ["Si", 0.3333, 0.3333, 0.491], ["Si", 0.5, 0.6667, 0.491], ["Si", 0.5, 0.1667, 0.491], ["Si", 0.6667, 0.5, 0.491], ["Si", 0.8333, 0.8333, 0.491], ["Si", 0.6667, 1.0, 0.491], ["Si", 0.8333, 0.3333, 0.491], ["Si", 0.0, 0.6667, 0.491], ["Si", 0.0, 0.1667, 0.491], ["C", 0.1667, 0.6667, 0.4772], ["C", 0.3333, 0.0, 0.4772], ["C", 0.1667, 0.1667, 0.4772], ["C", 0.3333, 0.5, 0.4772], ["C", 0.5, 0.8333, 0.4772], ["C", 0.5, 0.3333, 0.4772], ["C", 0.6667, 0.6667, 0.4772], ["C", 0.8333, 0.0, 0.4772], ["C", 0.6667, 0.1667, 0.4772], ["C", 0.8333, 0.5, 0.4772], ["C", 0.0, 0.8333, 0.4772], ["C", 0.0, 0.3333, 0.4772], ["Si", 0.1667, 0.6667, 0.4357], ["Si", 0.3333, 0.0, 0.4357], ["Si", 0.1667, 0.1667, 0.4357], ["Si", 0.3333, 0.5, 0.4357], ["Si", 0.5, 0.8333, 0.4357], ["Si", 0.5, 0.3333, 0.4357], ["Si", 0.6667, 0.6667, 0.4357], ["Si", 0.8333, 0.0, 0.4357], ["Si", 0.6667, 0.1667, 0.4357], ["Si", 0.8333, 0.5, 0.4357], ["Si", 0.0, 0.8333, 0.4357], ["Si", 0.0, 0.3333, 0.4357], ["C", 1.0, 0.5, 0.422], ["C", 0.1667, 0.8333, 0.422], ["C", 0.0, 0.0, 0.422], ["C", 0.1667, 0.3333, 0.422], ["C", 0.3333, 0.6667, 0.422], ["C", 0.3333, 0.1667, 0.422], ["C", 0.5, 0.5, 0.422], ["C", 0.6667, 0.8333, 0.422], ["C", 0.5, 1.0, 0.422], ["C", 0.6667, 0.3333, 0.422], ["C", 0.8333, 0.6667, 0.422], ["C", 0.8333, 0.1667, 0.422], ["Si", 1.0, 0.5, 0.3805], ["Si", 0.1667, 0.8333, 0.3805], ["Si", 0.0, 0.0, 0.3805], ["Si", 0.1667, 0.3333, 0.3805], ["Si", 0.3333, 0.6667, 0.3805], ["Si", 0.3333, 0.1667, 0.3805], ["Si", 0.5, 0.5, 0.3805], ["Si", 0.6667, 0.8333, 0.3805], ["Si", 0.5, 1.0, 0.3805], ["Si", 0.6667, 0.3333, 0.3805], ["Si", 0.8333, 0.6667, 0.3805], ["Si", 0.8333, 0.1667, 0.3805], ["C", 0.1667, 0.6667, 0.3666], ["C", 0.3333, 0.0, 0.3666], ["C", 0.1667, 0.1667, 0.3666], ["C", 0.3333, 0.5, 0.3666], ["C", 0.5, 0.8333, 0.3666], ["C", 0.5, 0.3333, 0.3666], ["C", 0.6667, 0.6667, 0.3666], ["C", 0.8333, 0.0, 0.3666], ["C", 0.6667, 0.1667, 0.3666], ["C", 0.8333, 0.5, 0.3666], ["C", 0.0, 0.8333, 0.3666], ["C", 0.0, 0.3333, 0.3666], ["H", 0.1667, 0.6667, 0.3431], ["H", 0.3333, 0.0, 0.3431], ["H", 0.1667, 0.1667, 0.3431], ["H", 0.3333, 0.5, 0.3431], ["H", 0.5, 0.8333, 0.3431], ["H", 0.5, 0.3333, 0.3431], ["H", 0.6667, 0.6667, 0.3431], ["H", 0.8333, 0.0, 0.3431], ["H", 0.6667, 0.1667, 0.3431], ["H", 0.8333, 0.5, 0.3431], ["H", 0.0, 0.8333, 0.3431], ["H", 0.0, 0.3333, 0.3431], ["Si", 0.0048, 0.5039, 0.9996], ["Si", 0.1678, 0.8358, 0.0001], ["Si", 0.9992, 0.0016, 0.0005], ["Si", 0.1637, 0.3336, 0.9987], ["Si", 0.3401, 0.6717, 0.0], ["Si", 0.3294, 0.1678, 0.9996], ["Si", 0.4962, 0.5001, 0.9995], ["Si", 0.6693, 0.8354, 0.9997], ["Si", 0.4971, 0.0059, 0.9997], ["Si", 0.667, 0.338, 0.0006], ["Si", 0.8358, 0.6661, 0.9998], ["Si", 0.8279, 0.1674, 0.0], ["C", 0.1701, 0.6697, 0.0135], ["C", 0.3314, 0.0028, 0.0139], ["C", 0.1653, 0.1689, 0.0137], ["C", 0.3309, 0.5001, 0.0134], ["C", 0.5039, 0.8399, 0.0134], ["C", 0.4977, 0.3343, 0.0134], ["C", 0.6665, 0.6665, 0.0131], ["C", 0.833, 0.0025, 0.0138], ["C", 0.6643, 0.1696, 0.014], ["C", 0.8366, 0.5013, 0.0139], ["C", 0.0001, 0.8347, 0.0136], ["C", 0.998, 0.3338, 0.0129], ["Si", 0.1672, 0.6671, 0.0551], ["Si", 0.333, 0.0005, 0.0553], ["Si", 0.1666, 0.1673, 0.0552], ["Si", 0.3327, 0.4997, 0.055], ["Si", 0.5008, 0.8347, 0.055], ["Si", 0.4994, 0.3334, 0.0551], ["Si", 0.6665, 0.6665, 0.0549], ["Si", 0.8331, 0.0004, 0.0552], ["Si", 0.6662, 0.167, 0.0553], ["Si", 0.8341, 0.5002, 0.0553], ["Si", 0.0, 0.8335, 0.0551], ["Si", 0.9997, 0.3334, 0.0549], ["C", 0.1667, 0.5, 0.069], ["C", 0.3333, 0.8333, 0.069], ["C", 0.1667, 1.0, 0.069], ["C", 0.3333, 0.3333, 0.069], ["C", 0.5, 0.6667, 0.069], ["C", 0.5, 0.1667, 0.069], ["C", 0.6667, 0.5, 0.069], ["C", 0.8333, 0.8333, 0.069], ["C", 0.6667, 1.0, 0.069], ["C", 0.8333, 0.3333, 0.069], ["C", 0.0, 0.6667, 0.069], ["C", 0.0, 0.1667, 0.069], ["Si", 0.1667, 0.5, 0.1105], ["Si", 0.3333, 0.8333, 0.1105], ["Si", 0.1667, 1.0, 0.1105], ["Si", 0.3333, 0.3333, 0.1105], ["Si", 0.5, 0.6667, 0.1105], ["Si", 0.5, 0.1667, 0.1105], ["Si", 0.6667, 0.5, 0.1105], ["Si", 0.8333, 0.8333, 0.1105], ["Si", 0.6667, 1.0, 0.1105], ["Si", 0.8333, 0.3333, 0.1105], ["Si", 0.0, 0.6667, 0.1105], ["Si", 0.0, 0.1667, 0.1105], ["C", 0.1667, 0.6667, 0.1244], ["C", 0.3333, 0.0, 0.1244], ["C", 0.1667, 0.1667, 0.1244], ["C", 0.3333, 0.5, 0.1244], ["C", 0.5, 0.8333, 0.1244], ["C", 0.5, 0.3333, 0.1244], ["C", 0.6667, 0.6667, 0.1244], ["C", 0.8333, 0.0, 0.1244], ["C", 0.6667, 0.1667, 0.1244], ["C", 0.8333, 0.5, 0.1244], ["C", 0.0, 0.8333, 0.1244], ["C", 0.0, 0.3333, 0.1244], ["Si", 0.1667, 0.6667, 0.1658], ["Si", 0.3333, 0.0, 0.1658], ["Si", 0.1667, 0.1667, 0.1658], ["Si", 0.3333, 0.5, 0.1658], ["Si", 0.5, 0.8333, 0.1658], ["Si", 0.5, 0.3333, 0.1658], ["Si", 0.6667, 0.6667, 0.1658], ["Si", 0.8333, 0.0, 0.1658], ["Si", 0.6667, 0.1667, 0.1658], ["Si", 0.8333, 0.5, 0.1658], ["Si", 0.0, 0.8333, 0.1658], ["Si", 0.0, 0.3333, 0.1658], ["C", 1.0, 0.5, 0.1795], ["C", 0.1667, 0.8333, 0.1795], ["C", 0.0, 0.0, 0.1795], ["C", 0.1667, 0.3333, 0.1795], ["C", 0.3333, 0.6667, 0.1795], ["C", 0.3333, 0.1667, 0.1795], ["C", 0.5, 0.5, 0.1795], ["C", 0.6667, 0.8333, 0.1795], ["C", 0.5, 1.0, 0.1795], ["C", 0.6667, 0.3333, 0.1795], ["C", 0.8333, 0.6667, 0.1795], ["C", 0.8333, 0.1667, 0.1795], ["Si", 1.0, 0.5, 0.2211], ["Si", 0.1667, 0.8333, 0.2211], ["Si", 0.0, 0.0, 0.2211], ["Si", 0.1667, 0.3333, 0.2211], ["Si", 0.3333, 0.6667, 0.2211], ["Si", 0.3333, 0.1667, 0.2211], ["Si", 0.5, 0.5, 0.2211], ["Si", 0.6667, 0.8333, 0.2211], ["Si", 0.5, 1.0, 0.2211], ["Si", 0.6667, 0.3333, 0.2211], ["Si", 0.8333, 0.6667, 0.2211], ["Si", 0.8333, 0.1667, 0.2211], ["C", 0.1667, 0.6667, 0.2349], ["C", 0.3333, 0.0, 0.2349], ["C", 0.1667, 0.1667, 0.2349], ["C", 0.3333, 0.5, 0.2349], ["C", 0.5, 0.8333, 0.2349], ["C", 0.5, 0.3333, 0.2349], ["C", 0.6667, 0.6667, 0.2349], ["C", 0.8333, 0.0, 0.2349], ["C", 0.6667, 0.1667, 0.2349], ["C", 0.8333, 0.5, 0.2349], ["C", 0.0, 0.8333, 0.2349], ["C", 0.0, 0.3333, 0.2349], ["H", 0.1667, 0.6667, 0.2584], ["H", 0.3333, 0.0, 0.2584], ["H", 0.1667, 0.1667, 0.2584], ["H", 0.3333, 0.5, 0.2584], ["H", 0.5, 0.8333, 0.2584], ["H", 0.5, 0.3333, 0.2584], ["H", 0.6667, 0.6667, 0.2584], ["H", 0.8333, 0.0, 0.2584], ["H", 0.6667, 0.1667, 0.2584], ["H", 0.8333, 0.5, 0.2584], ["H", 0.0, 0.8333, 0.2584], ["H", 0.0, 0.3333, 0.2584], ["O", 0.6792, 0.2066, 0.914], ["Tb", 0.3138, 0.4043, 0.9249], ["O", 0.3887, 0.9525, 0.8216], ["B", 0.9441, 0.7424, 0.9076], ["O", 0.6803, 0.0811, 0.6963], ["O", 0.4884, 0.4987, 0.9634], ["O", 0.0633, 0.0997, 0.8079], ["Tb", 0.5573, 0.867, 0.8127], ["O", 0.3122, 0.3185, 0.6945], ["O", 0.1816, 0.697, 0.6929], ["Tb", 0.2198, 0.1053, 0.6717], ["O", 0.4222, 0.8703, 0.73], ["O", 0.6522, 0.4996, 0.6985], ["O", 0.3583, 0.6824, 0.9645], ["O", 0.3105, 0.4011, 0.8662], ["O", 0.0439, 0.3985, 0.796], ["O", 0.8335, 0.6019, 0.9064], ["Tb", 0.9679, 0.1446, 0.935], ["O", 0.4773, 0.5011, 0.6376], ["Tb", 0.3917, 0.8389, 0.6736], ["B", 0.918, 0.8256, 0.706], ["Tb", 0.195, 0.7492, 0.8031], ["O", 0.8386, 0.6782, 0.6381], ["O", 0.9938, 0.2385, 0.8521], ["O", 0.3702, 0.1756, 0.6367], ["Tb", 0.262, 0.1385, 0.7866], ["O", 0.6887, 0.0966, 0.8314], ["Tb", 0.2505, 0.504, 0.7697], ["Tb", 0.5785, 0.7902, 0.7308], ["O", 0.7422, 0.4954, 0.7453], ["Tb", 0.0107, 0.6597, 0.6634], ["Tb", 0.8423, 0.4267, 0.932], ["O", 0.8154, 0.1774, 0.6374], ["O", 0.4871, 0.695, 0.687], ["O", 0.3537, 0.6755, 0.8004], ["Tb", 0.6146, 0.9638, 0.9346], ["B", 0.7591, 0.5551, 0.7189], ["O", 0.5691, 0.7432, 0.9068], ["O", 0.2141, 0.5204, 0.9086], ["O", 0.8137, 0.1604, 0.9638], ["O", 0.1405, 0.9014, 0.776], ["O", 0.681, 0.8477, 0.6385], ["Tb", 0.5676, 0.1932, 0.8129], ["O", 0.0867, 0.7747, 0.9057], ["O", 0.7254, 0.6421, 0.8545], ["O", 0.6681, 0.3462, 0.9646], ["Tb", 0.6522, 0.6528, 0.664], ["O", 0.1755, 0.8434, 0.6389], ["O", 0.7996, 0.842, 0.7015], ["Tb", 0.151, 0.9861, 0.9326], ["Tb", 0.5966, 0.0957, 0.7422], ["O", 0.2649, 0.3069, 0.7617], ["Tb", 0.892, 0.5745, 0.8558], ["O", 0.493, 0.0209, 0.9637], ["O", 0.6585, 0.9549, 0.7677], ["O", 0.4705, 0.5806, 0.7474], ["Tb", 0.496, 0.2132, 0.9316], ["Tb", 0.1505, 0.4755, 0.8633], ["Tb", 0.5816, 0.1843, 0.6641], ["O", 0.1458, 0.6732, 0.8496], ["Tb", 0.1604, 0.1671, 0.8567], ["O", 0.0054, 0.0165, 0.641], ["Tb", 0.6732, 0.6472, 0.9364], ["O", 0.0081, 0.5014, 0.6371], ["O", 0.0589, 0.9252, 0.7037], ["O", 0.1723, 0.8385, 0.9641], ["O", 0.3198, 0.1635, 0.9633], ["Tb", 0.5269, 0.4286, 0.8605], ["Tb", 0.2719, 0.9014, 0.867], ["O", 0.8949, 0.6821, 0.7109], ["O", 0.3809, 0.2286, 0.8299], ["O", 0.6781, 0.837, 0.9634], ["O", 0.0768, 0.9158, 0.85], ["Tb", 0.9504, 0.8587, 0.8095], ["O", 0.8379, 0.6556, 0.9642], ["O", 0.6919, 0.3562, 0.8476], ["O", 0.3809, 0.0529, 0.692], ["O", 0.4662, 0.1896, 0.7625], ["O", 0.9094, 0.8495, 0.9098], ["O", 0.0013, 0.0066, 0.9644], ["O", 0.7944, 0.0388, 0.9004], ["Tb", 0.2103, 0.6848, 0.9352], ["O", 0.1486, 0.1804, 0.9081], ["O", 0.1276, 0.6302, 0.7579], ["O", 0.7808, 0.9027, 0.8234], ["Tb", 0.1993, 0.8307, 0.7308], ["O", 0.5251, 0.4169, 0.9091], ["Tb", 0.9047, 0.4769, 0.7747], ["Tb", 0.2944, 0.4835, 0.6671], ["Tb", 0.8226, 0.0318, 0.6663], ["O", 0.4061, 0.8334, 0.901], ["O", 0.0183, 0.5123, 0.963], ["Tb", 0.4539, 0.3764, 0.7338], ["O", 0.1608, 0.3203, 0.6376], ["O", 0.1535, 0.3249, 0.9626], ["O", 0.5042, 0.9966, 0.6369], ["O", 0.3298, 0.6702, 0.6376], ["O", 0.9381, 0.6374, 0.8079], ["O", 0.6789, 0.3653, 0.6366], ["O", 0.3315, 0.0652, 0.9005], ["B", 0.4862, 0.7774, 0.8884], ["Tb", 0.7829, 0.2111, 0.8723], ["O", 0.9381, 0.4314, 0.8858], ["Tb", 0.7595, 0.8493, 0.8704], ["Tb", 0.8954, 0.166, 0.8055], ["O", 0.5172, 0.7848, 0.8595], ["O", 0.7461, 0.2468, 0.7787]]}, "structure_after_r2scan": {"lattice_angstrom": [[9.228, 5.328, 0.0], [-9.228, 5.328, 0.0], [0.0, 0.0, 45.556]], "sites_fractional": [["Si", 0.0016, 0.4979, 0.6011], ["Si", 0.1701, 0.8383, 0.6021], ["Si", 0.0021, 0.0028, 0.6035], ["Si", 0.1618, 0.3283, 0.6014], ["Si", 0.3316, 0.6665, 0.6013], ["Si", 0.3414, 0.1687, 0.6013], ["Si", 0.489, 0.495, 0.6009], ["Si", 0.6663, 0.8335, 0.6021], ["Si", 0.4995, 0.9988, 0.6009], ["Si", 0.6698, 0.3443, 0.6013], ["Si", 0.8376, 0.6693, 0.6014], ["Si", 0.8294, 0.1707, 0.602], ["C", 0.167, 0.6693, 0.588], ["C", 0.335, 0.0003, 0.5874], ["C", 0.1696, 0.1651, 0.5886], ["C", 0.3274, 0.4986, 0.5872], ["C", 0.5009, 0.8328, 0.5879], ["C", 0.5006, 0.3366, 0.5871], ["C", 0.6648, 0.6648, 0.5894], ["C", 0.8337, 0.0021, 0.5893], ["C", 0.6642, 0.1704, 0.5882], ["C", 0.8377, 0.5043, 0.5873], ["C", 0.0018, 0.8372, 0.5885], ["C", 0.9977, 0.3309, 0.5874], ["Si", 0.1666, 0.6673, 0.5465], ["Si", 0.3333, 0.9997, 0.5462], ["Si", 0.1671, 0.1659, 0.5468], ["Si", 0.3318, 0.4995, 0.5462], ["Si", 0.5002, 0.8331, 0.5464], ["Si", 0.4999, 0.3337, 0.5461], ["Si", 0.6661, 0.666, 0.5468], ["Si", 0.8337, 0.0005, 0.547], ["Si", 0.6661, 0.1675, 0.5465], ["Si", 0.8342, 0.5008, 0.5462], ["Si", 0.0006, 0.8343, 0.5467], ["Si", 0.9993, 0.3326, 0.5463], ["C", 0.1667, 0.5, 0.5326], ["C", 0.3333, 0.8333, 0.5326], ["C", 0.1667, 1.0, 0.5326], ["C", 0.3333, 0.3333, 0.5326], ["C", 0.5, 0.6667, 0.5326], ["C", 0.5, 0.1667, 0.5326], ["C", 0.6667, 0.5, 0.5326], ["C", 0.8333, 0.8333, 0.5326], ["C", 0.6667, 1.0, 0.5326], ["C", 0.8333, 0.3333, 0.5326], ["C", 0.0, 0.6667, 0.5326], ["C", 0.0, 0.1667, 0.5326], ["Si", 0.1667, 0.5, 0.491], ["Si", 0.3333, 0.8333, 0.491], ["Si", 0.1667, 1.0, 0.491], ["Si", 0.3333, 0.3333, 0.491], ["Si", 0.5, 0.6667, 0.491], ["Si", 0.5, 0.1667, 0.491], ["Si", 0.6667, 0.5, 0.491], ["Si", 0.8333, 0.8333, 0.491], ["Si", 0.6667, 1.0, 0.491], ["Si", 0.8333, 0.3333, 0.491], ["Si", 0.0, 0.6667, 0.491], ["Si", 0.0, 0.1667, 0.491], ["C", 0.1667, 0.6667, 0.4772], ["C", 0.3333, 0.0, 0.4772], ["C", 0.1667, 0.1667, 0.4772], ["C", 0.3333, 0.5, 0.4772], ["C", 0.5, 0.8333, 0.4772], ["C", 0.5, 0.3333, 0.4772], ["C", 0.6667, 0.6667, 0.4772], ["C", 0.8333, 0.0, 0.4772], ["C", 0.6667, 0.1667, 0.4772], ["C", 0.8333, 0.5, 0.4772], ["C", 0.0, 0.8333, 0.4772], ["C", 0.0, 0.3333, 0.4772], ["Si", 0.1667, 0.6667, 0.4357], ["Si", 0.3333, 0.0, 0.4357], ["Si", 0.1667, 0.1667, 0.4357], ["Si", 0.3333, 0.5, 0.4357], ["Si", 0.5, 0.8333, 0.4357], ["Si", 0.5, 0.3333, 0.4357], ["Si", 0.6667, 0.6667, 0.4357], ["Si", 0.8333, 0.0, 0.4357], ["Si", 0.6667, 0.1667, 0.4357], ["Si", 0.8333, 0.5, 0.4357], ["Si", 0.0, 0.8333, 0.4357], ["Si", 0.0, 0.3333, 0.4357], ["C", 1.0, 0.5, 0.422], ["C", 0.1667, 0.8333, 0.422], ["C", 0.0, 0.0, 0.422], ["C", 0.1667, 0.3333, 0.422], ["C", 0.3333, 0.6667, 0.422], ["C", 0.3333, 0.1667, 0.422], ["C", 0.5, 0.5, 0.422], ["C", 0.6667, 0.8333, 0.422], ["C", 0.5, 1.0, 0.422], ["C", 0.6667, 0.3333, 0.422], ["C", 0.8333, 0.6667, 0.422], ["C", 0.8333, 0.1667, 0.422], ["Si", 1.0, 0.5, 0.3805], ["Si", 0.1667, 0.8333, 0.3805], ["Si", 0.0, 0.0, 0.3805], ["Si", 0.1667, 0.3333, 0.3805], ["Si", 0.3333, 0.6667, 0.3805], ["Si", 0.3333, 0.1667, 0.3805], ["Si", 0.5, 0.5, 0.3805], ["Si", 0.6667, 0.8333, 0.3805], ["Si", 0.5, 1.0, 0.3805], ["Si", 0.6667, 0.3333, 0.3805], ["Si", 0.8333, 0.6667, 0.3805], ["Si", 0.8333, 0.1667, 0.3805], ["C", 0.1667, 0.6667, 0.3666], ["C", 0.3333, 0.0, 0.3666], ["C", 0.1667, 0.1667, 0.3666], ["C", 0.3333, 0.5, 0.3666], ["C", 0.5, 0.8333, 0.3666], ["C", 0.5, 0.3333, 0.3666], ["C", 0.6667, 0.6667, 0.3666], ["C", 0.8333, 0.0, 0.3666], ["C", 0.6667, 0.1667, 0.3666], ["C", 0.8333, 0.5, 0.3666], ["C", 0.0, 0.8333, 0.3666], ["C", 0.0, 0.3333, 0.3666], ["H", 0.1667, 0.6667, 0.3431], ["H", 0.3333, 0.0, 0.3431], ["H", 0.1667, 0.1667, 0.3431], ["H", 0.3333, 0.5, 0.3431], ["H", 0.5, 0.8333, 0.3431], ["H", 0.5, 0.3333, 0.3431], ["H", 0.6667, 0.6667, 0.3431], ["H", 0.8333, 0.0, 0.3431], ["H", 0.6667, 0.1667, 0.3431], ["H", 0.8333, 0.5, 0.3431], ["H", 0.0, 0.8333, 0.3431], ["H", 0.0, 0.3333, 0.3431], ["Si", 0.0019, 0.4997, 0.0009], ["Si", 0.1679, 0.8301, 0.0003], ["Si", 0.0013, 0.9958, 0.0019], ["Si", 0.1599, 0.3272, 0.9992], ["Si", 0.3417, 0.671, 0.9998], ["Si", 0.3273, 0.1628, 0.9992], ["Si", 0.4931, 0.4956, 0.9994], ["Si", 0.6727, 0.8348, 0.9994], ["Si", 0.4981, 0.0018, 0.0003], ["Si", 0.6655, 0.3354, 0.9996], ["Si", 0.8351, 0.6651, 0.0001], ["Si", 0.8317, 0.1694, 0.0006], ["C", 0.1705, 0.6658, 0.0136], ["C", 0.3315, 0.9994, 0.0138], ["C", 0.1657, 0.1654, 0.0142], ["C", 0.3292, 0.4977, 0.0129], ["C", 0.5057, 0.8373, 0.0135], ["C", 0.4966, 0.3307, 0.0128], ["C", 0.6648, 0.6641, 0.0128], ["C", 0.8355, 0.002, 0.0135], ["C", 0.665, 0.1682, 0.0136], ["C", 0.8338, 0.4984, 0.0138], ["C", 0.001, 0.8301, 0.0145], ["C", 0.9986, 0.3325, 0.0142], ["Si", 0.1675, 0.6664, 0.0552], ["Si", 0.3328, 0.0001, 0.0552], ["Si", 0.1669, 0.1667, 0.0553], ["Si", 0.3321, 0.4993, 0.0548], ["Si", 0.5013, 0.8341, 0.0551], ["Si", 0.4992, 0.3325, 0.0548], ["Si", 0.6659, 0.666, 0.0547], ["Si", 0.8335, 0.0004, 0.0552], ["Si", 0.6664, 0.1672, 0.0552], ["Si", 0.8332, 0.4994, 0.0552], ["Si", 0.0003, 0.8324, 0.0555], ["Si", 0.9999, 0.3331, 0.0554], ["C", 0.1667, 0.5, 0.069], ["C", 0.3333, 0.8333, 0.069], ["C", 0.1667, 1.0, 0.069], ["C", 0.3333, 0.3333, 0.069], ["C", 0.5, 0.6667, 0.069], ["C", 0.5, 0.1667, 0.069], ["C", 0.6667, 0.5, 0.069], ["C", 0.8333, 0.8333, 0.069], ["C", 0.6667, 1.0, 0.069], ["C", 0.8333, 0.3333, 0.069], ["C", 0.0, 0.6667, 0.069], ["C", 0.0, 0.1667, 0.069], ["Si", 0.1667, 0.5, 0.1105], ["Si", 0.3333, 0.8333, 0.1105], ["Si", 0.1667, 1.0, 0.1105], ["Si", 0.3333, 0.3333, 0.1105], ["Si", 0.5, 0.6667, 0.1105], ["Si", 0.5, 0.1667, 0.1105], ["Si", 0.6667, 0.5, 0.1105], ["Si", 0.8333, 0.8333, 0.1105], ["Si", 0.6667, 1.0, 0.1105], ["Si", 0.8333, 0.3333, 0.1105], ["Si", 0.0, 0.6667, 0.1105], ["Si", 0.0, 0.1667, 0.1105], ["C", 0.1667, 0.6667, 0.1244], ["C", 0.3333, 0.0, 0.1244], ["C", 0.1667, 0.1667, 0.1244], ["C", 0.3333, 0.5, 0.1244], ["C", 0.5, 0.8333, 0.1244], ["C", 0.5, 0.3333, 0.1244], ["C", 0.6667, 0.6667, 0.1244], ["C", 0.8333, 0.0, 0.1244], ["C", 0.6667, 0.1667, 0.1244], ["C", 0.8333, 0.5, 0.1244], ["C", 0.0, 0.8333, 0.1244], ["C", 0.0, 0.3333, 0.1244], ["Si", 0.1667, 0.6667, 0.1658], ["Si", 0.3333, 0.0, 0.1658], ["Si", 0.1667, 0.1667, 0.1658], ["Si", 0.3333, 0.5, 0.1658], ["Si", 0.5, 0.8333, 0.1658], ["Si", 0.5, 0.3333, 0.1658], ["Si", 0.6667, 0.6667, 0.1658], ["Si", 0.8333, 0.0, 0.1658], ["Si", 0.6667, 0.1667, 0.1658], ["Si", 0.8333, 0.5, 0.1658], ["Si", 0.0, 0.8333, 0.1658], ["Si", 0.0, 0.3333, 0.1658], ["C", 1.0, 0.5, 0.1795], ["C", 0.1667, 0.8333, 0.1795], ["C", 0.0, 0.0, 0.1795], ["C", 0.1667, 0.3333, 0.1795], ["C", 0.3333, 0.6667, 0.1795], ["C", 0.3333, 0.1667, 0.1795], ["C", 0.5, 0.5, 0.1795], ["C", 0.6667, 0.8333, 0.1795], ["C", 0.5, 1.0, 0.1795], ["C", 0.6667, 0.3333, 0.1795], ["C", 0.8333, 0.6667, 0.1795], ["C", 0.8333, 0.1667, 0.1795], ["Si", 1.0, 0.5, 0.2211], ["Si", 0.1667, 0.8333, 0.2211], ["Si", 0.0, 0.0, 0.2211], ["Si", 0.1667, 0.3333, 0.2211], ["Si", 0.3333, 0.6667, 0.2211], ["Si", 0.3333, 0.1667, 0.2211], ["Si", 0.5, 0.5, 0.2211], ["Si", 0.6667, 0.8333, 0.2211], ["Si", 0.5, 1.0, 0.2211], ["Si", 0.6667, 0.3333, 0.2211], ["Si", 0.8333, 0.6667, 0.2211], ["Si", 0.8333, 0.1667, 0.2211], ["C", 0.1667, 0.6667, 0.2349], ["C", 0.3333, 0.0, 0.2349], ["C", 0.1667, 0.1667, 0.2349], ["C", 0.3333, 0.5, 0.2349], ["C", 0.5, 0.8333, 0.2349], ["C", 0.5, 0.3333, 0.2349], ["C", 0.6667, 0.6667, 0.2349], ["C", 0.8333, 0.0, 0.2349], ["C", 0.6667, 0.1667, 0.2349], ["C", 0.8333, 0.5, 0.2349], ["C", 0.0, 0.8333, 0.2349], ["C", 0.0, 0.3333, 0.2349], ["H", 0.1667, 0.6667, 0.2584], ["H", 0.3333, 0.0, 0.2584], ["H", 0.1667, 0.1667, 0.2584], ["H", 0.3333, 0.5, 0.2584], ["H", 0.5, 0.8333, 0.2584], ["H", 0.5, 0.3333, 0.2584], ["H", 0.6667, 0.6667, 0.2584], ["H", 0.8333, 0.0, 0.2584], ["H", 0.6667, 0.1667, 0.2584], ["H", 0.8333, 0.5, 0.2584], ["H", 0.0, 0.8333, 0.2584], ["H", 0.0, 0.3333, 0.2584], ["O", 0.6573, 0.146, 0.9145], ["Tb", 0.2905, 0.352, 0.9269], ["O", 0.3659, 0.8882, 0.8209], ["B", 0.9344, 0.693, 0.9081], ["O", 0.6575, 0.0419, 0.6941], ["O", 0.4766, 0.4847, 0.9634], ["O", 0.0388, 0.0359, 0.8082], ["Tb", 0.5355, 0.8035, 0.8121], ["O", 0.271, 0.2863, 0.6938], ["O", 0.1951, 0.6634, 0.6904], ["Tb", 0.2089, 0.0799, 0.6702], ["O", 0.4152, 0.8317, 0.7291], ["O", 0.6289, 0.4555, 0.6967], ["O", 0.3669, 0.6925, 0.9639], ["O", 0.2863, 0.3393, 0.8671], ["O", 0.0241, 0.3332, 0.7925], ["O", 0.8349, 0.5483, 0.9087], ["Tb", 0.9197, 0.076, 0.937], ["O", 0.464, 0.4877, 0.6371], ["Tb", 0.4202, 0.8258, 0.6734], ["B", 0.9088, 0.7783, 0.7052], ["Tb", 0.1748, 0.6838, 0.8034], ["O", 0.8465, 0.6763, 0.6379], ["O", 0.9691, 0.1789, 0.8509], ["O", 0.3688, 0.1691, 0.637], ["Tb", 0.2398, 0.0771, 0.7865], ["O", 0.663, 0.0302, 0.8311], ["Tb", 0.2329, 0.4409, 0.7669], ["Tb", 0.5708, 0.7383, 0.7316], ["O", 0.734, 0.4193, 0.739], ["Tb", 0.0228, 0.6589, 0.6627], ["Tb", 0.8383, 0.3581, 0.9337], ["O", 0.8119, 0.169, 0.638], ["O", 0.4911, 0.6705, 0.6868], ["O", 0.3319, 0.6088, 0.7992], ["Tb", 0.5644, 0.8978, 0.9343], ["B", 0.7413, 0.4975, 0.7155], ["O", 0.5392, 0.68, 0.9074], ["O", 0.1948, 0.4753, 0.91], ["O", 0.8279, 0.178, 0.9642], ["O", 0.118, 0.837, 0.7758], ["O", 0.669, 0.8315, 0.6391], ["Tb", 0.5447, 0.1316, 0.8126], ["O", 0.081, 0.7398, 0.9061], ["O", 0.7029, 0.5774, 0.8569], ["O", 0.6638, 0.3414, 0.9628], ["Tb", 0.6483, 0.6205, 0.6624], ["O", 0.1751, 0.8486, 0.6386], ["O", 0.7981, 0.8071, 0.7031], ["Tb", 0.1333, 0.9505, 0.9322], ["Tb", 0.5827, 0.0562, 0.7408], ["O", 0.2424, 0.2403, 0.7595], ["Tb", 0.8686, 0.5103, 0.8568], ["O", 0.4941, 0.0095, 0.9643], ["O", 0.6447, 0.9057, 0.768], ["O", 0.4566, 0.5205, 0.7457], ["Tb", 0.4839, 0.1732, 0.932], ["Tb", 0.13, 0.4181, 0.8651], ["Tb", 0.5796, 0.1831, 0.6639], ["O", 0.1247, 0.6153, 0.8502], ["Tb", 0.1348, 0.107, 0.8573], ["O", 0.0027, 0.0078, 0.6404], ["Tb", 0.6634, 0.5911, 0.935], ["O", 0.0061, 0.4935, 0.6366], ["O", 0.0532, 0.8666, 0.7007], ["O", 0.1739, 0.8227, 0.9643], ["O", 0.3119, 0.1522, 0.9625], ["Tb", 0.5021, 0.3649, 0.8616], ["Tb", 0.2529, 0.8516, 0.8667], ["O", 0.8759, 0.6304, 0.7092], ["O", 0.3537, 0.1629, 0.8304], ["O", 0.6922, 0.845, 0.9629], ["O", 0.052, 0.8525, 0.8499], ["Tb", 0.9297, 0.7951, 0.8095], ["O", 0.8379, 0.6603, 0.9648], ["O", 0.6692, 0.2928, 0.8481], ["O", 0.3994, 0.0905, 0.6976], ["O", 0.4483, 0.1309, 0.7646], ["O", 0.889, 0.793, 0.9089], ["O", 0.003, 0.9829, 0.966], ["O", 0.7564, 0.9696, 0.9004], ["Tb", 0.1889, 0.6438, 0.9361], ["O", 0.108, 0.1312, 0.9092], ["O", 0.1139, 0.5708, 0.756], ["O", 0.7554, 0.8341, 0.8229], ["Tb", 0.1871, 0.7714, 0.731], ["O", 0.5094, 0.3718, 0.9097], ["Tb", 0.8876, 0.4179, 0.7733], ["Tb", 0.277, 0.4724, 0.6677], ["Tb", 0.8188, 0.0148, 0.665], ["O", 0.3831, 0.7782, 0.8989], ["O", 0.008, 0.4987, 0.9646], ["Tb", 0.4224, 0.3023, 0.7287], ["O", 0.1524, 0.3149, 0.6368], ["O", 0.14, 0.305, 0.9636], ["O", 0.4983, 0.9914, 0.6372], ["O", 0.3325, 0.6656, 0.6372], ["O", 0.9148, 0.5702, 0.808], ["O", 0.6746, 0.3687, 0.6367], ["O", 0.3133, 0.0324, 0.8985], ["B", 0.4604, 0.7137, 0.8879], ["Tb", 0.758, 0.1456, 0.8722], ["O", 0.9169, 0.3654, 0.886], ["Tb", 0.7339, 0.788, 0.8706], ["Tb", 0.8701, 0.1025, 0.8044], ["O", 0.4906, 0.7147, 0.859], ["O", 0.7274, 0.1915, 0.7796]]}, "definitions": "The barrier for holes is the channel's valence edge less the insulator's, and that for electrons is the insulator's conduction edge less the channel's. By our own rule, the glass's valence edge passes over one filled level for every 20 anions, which in oxides usually puts it 0.2 to 0.7 eV under the highest, and with nitrogen can put it further. Its conduction edge passes over up to as many empty levels that are spread over fewer than ten atoms.", "run_times": ["r²SCAN and HSE06 on the channel's crystal in our DFT code (8 atoms): 8 s on 16 vCPUs (Intel Xeon).", "melt, quench and vibrations of the glass with PET-MAD, 6 runs (100 atoms): 2,449 to 4,213 s each on 4 vCPUs (AMD EPYC).", "r²SCAN relaxation of the glass in our DFT code, 6 runs (100 atoms): 281 to 670 s each on 16 vCPUs (Intel Xeon).", "levels of the glass in our DFT code, once with HSE06 and twice with dielectric-dependent PBE0, 6 runs (100 atoms): 306 to 444 s each on 16 vCPUs (Intel Xeon).", "melt and quench of the insulator on the channel with PET-MAD, 10 runs (275 atoms): 1,214 to 2,626 s each on 16 vCPUs (AMD EPYC).", "r²SCAN relaxation of the stack in our DFT code, 10 runs (371 atoms): 246 to 550 s each on 16 vCPUs (Intel Xeon)."]}